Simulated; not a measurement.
{"formula": "K4CaPu3O8", "space_group": "R-3m", "property": "magnetic ground state among collinear orders", "method": {"name": "r²SCAN+U (U = 1 eV on Pu)", "program": "dft", "known_error": "Our tests don't give its error for the magnetic order of a compound of Np or Pu, and it can choose the wrong order, or give one to a crystal that really has none."}, "notes": ["The moments are spins alone, and a site's is that within a sphere whose radius is about 0.4 of its atom's shortest bond.", "A label such as O1 counts that element's sites, in the structure's order.", "The values with spin–orbit coupling rest on a further run, with no atom moved and the spins started along c. All the others leave it out. A small change in an actinide's spin doesn't show that the coupling matters little.", "The polarisation is averaged over about 0.1 eV.", "The moments on plutonium are the spins alone, without the orbital moment, which opposes the spin and is usually as large or larger. The real moments on plutonium, and their order, may be quite different, or they may vanish."], "caution": "Some of these results are doubtful; see the notes after them.", "structure": {"cell": {"a": 7.113, "c": 18.55}, "sites": [["K", "3a", 0, 0, 0], ["K", "9e", 0.5, 0, 0], ["Ca", "3b", 0, 0, 0.5], ["Pu", "9d", 0.5, 0, 0.5], ["O", "6c", 0, 0, 0.2301], ["O", "18h", 0.1608, 0.8392, 0.1036]], "relaxed_in": "r²SCAN+U (U = 1 eV on Pu)", "starting_structure": "a calculated one from the Alexandria database"}, "values": {"magnetic_order": "ferromagnetic", "kind_of_order_is_decided_in_this_method": false, "net_moment_μB_per_formula_unit": 14.0, "magnetisation_T": 0.6, "site_moments_μB": {"Pu": [4.17, 4.13], "O1": -0.05, "O2": -0.05}, "spin_polarisation_at_fermi_level_percent": 100, "whole_band_gap_of_the_insulating_spin_eV": 4.6, "with_spin_orbit": {"sizes_of_spin_moments_μB": {"Pu": 3.99}, "net_spin_moment_μB_per_formula_unit": 13.55}, "without_it_on_the_same_k_points": {"sizes_of_spin_moments_μB": {"Pu": 4.16}, "net_spin_moment_μB_per_formula_unit": 14.0}, "list_of_orders": [{"order": "parallel spins", "energy_meV_per_magnetic_atom": 0}, {"order": "spins opposed in none of the Pu–Pu pairs at 3.56 Å and all at 6.52 Å", "energy_meV_per_magnetic_atom": 0.1}, {"order": "spins opposed in 1/3 of the Pu–Pu pairs at 3.56 Å and 1/3 at 6.52 Å", "energy_meV_per_magnetic_atom": 12.1}, {"order": "spins opposed in 2/3 of the Pu–Pu pairs at 3.56 Å and 2/3 at 6.52 Å", "energy_meV_per_magnetic_atom": 14.5}]}, "ground_state": {"method": "r²SCAN+U", "program": "dft", "energy_above_hull_meV_per_atom": 1}, "notes_on_the_results": {"notes": ["By their coarse meshes of k-points, the list's energies can be several meV off.", "The magnetic order is undecided, since the lowest states are too close to rank with confidence. One of them has opposed spins and no net moment, and the values are for another.", "This is the lowest state found from nine collinear starts. The list's distances and energies, per Pu, are from rougher runs with fewer k-points, on the structure relaxed from parallel spins. With the full k-points, and relaxed only where that promised a gain, the best other state lies 0.2 meV per Pu higher. The list leaves out further states, from +14.6 up.", "An order of the f orbitals strains the crystal by up to 0.2%, which is averaged out in the structure that is given.", "The electrons with a U may settle in several states, and this is the lowest that a search found in this cell. The orbitals with a U have less symmetry than the starting structure, and the atoms were free to follow.", "The ground state's Fermi level lies about 0.3 eV above a gap of about 0.4 eV, with 2 electrons between them for every 16 atoms, and about 0.4 eV below a gap of about 0.6 eV, with 1 hole between them for every 16 atoms. It is a half-metal, with its gap in the minority spin.", "The crystal comes out as a metal with its U, which suits insulators: a U favours moments, and an order of charges or orbitals that would open a gap can be missed.", "Spin–orbit coupling takes the ground state's density of states at the Fermi level from 0.26 to 0.36 per eV per atom."]}}